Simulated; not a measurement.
{"formula": "KNO2", "space_group": "Cm", "property": "Raman spectrum", "method": {"name": "harmonic modes at Γ, from force constants, Born charges and Raman tensors by perturbation theory in r²SCAN, with Placzek's formula for a powder's areas at 532 nm and 300 K, off resonance", "program": "The DFT code, with our own scripts for the modes, their symmetries and their areas", "known_error": "In our tests on 40 insulators, half of 110 measured Raman lines were met within 1.4%, and nine in ten within 7%; the line of largest area was the one that is measured strongest in 8 of 10 crystals (whose spectra we took from memory), and no efficiency was set against a measured one."}, "notes": ["Strongest means of largest area. Widths aren't calculated, and a narrow line may stand taller.", "Only a few kinds of bond are examined in naming a mode's motion, so it may also stretch others.", "Stability away from Γ wasn't calculated.", "The remaining notes are on the crystal's structure and ground state.", "The gap in r²SCAN is typically 20 to 30% too narrow, by our tests."], "caution": "Some of these results are doubtful; see the notes after them.", "values": {"lines_allowed_by_symmetry": 9, "strongest_line_cm-1": 135, "strongest_line_percent_of_area": 41, "strongest_line_efficiency_1e-9_per_cm_per_sr": 120, "total_efficiency_1e-9_per_cm_per_sr": 300, "lines": [{"frequency_cm-1": 87, "symmetry": "A″", "area_percent_of_strongest": 43, "kinetic_energy_and_motion": "O 68%, N 18%; turns NO₂ groups"}, {"frequency_cm-1": 125, "symmetry": "A′", "area_percent_of_strongest": 42, "kinetic_energy_and_motion": "N 66%, K 33%"}, {"frequency_cm-1": 135, "symmetry": "A″", "area_percent_of_strongest": 100, "kinetic_energy_and_motion": "O 99%; turns NO₂ groups"}, {"frequency_cm-1": 157, "symmetry": "A′", "area_percent_of_strongest": 11, "kinetic_energy_and_motion": "K 43%, O 42%, N 16%"}, {"frequency_cm-1": 170, "symmetry": "A″", "area_percent_of_strongest": 8, "kinetic_energy_and_motion": "O 58%, K 39%"}, {"frequency_cm-1": 176, "symmetry": "A′", "area_percent_of_strongest": 13, "kinetic_energy_and_motion": "O 52%, K 33%"}, {"frequency_cm-1": 824, "symmetry": "A′", "area_percent_of_strongest": 8, "kinetic_energy_and_motion": "O 82%, N 18%; bends NO₂ groups"}, {"frequency_cm-1": 1243, "symmetry": "A″", "area_percent_of_strongest": 1, "kinetic_energy_and_motion": "N 63%, O 37%; stretches N–O antisymmetrically"}, {"frequency_cm-1": 1355, "symmetry": "A′", "area_percent_of_strongest": 20, "kinetic_energy_and_motion": "N 52%, O 48%; stretches N–O symmetrically"}], "optical_modes_by_where_symmetry_allows_them": {"Raman and infrared": "5A′ + 4A″"}, "mean_electronic_permittivity": 2.05}, "structure": {"cell": {"a": 6.912, "b": 5.713, "c": 4.098, "beta": 116.6}, "sites": [["K", "2a", 0, 0, 0], ["N", "2a", 0.479, 0, 0.4173], ["O", "4b", 0.0757, 0.3143, 0.566]], "relaxed_in": "r²SCAN", "starting_structure": "a calculated one from the Materials Project"}, "ground_state": {"method": "r²SCAN", "program": "dft", "energy_above_hull_meV_per_atom": 16, "magnetic_order": "none"}, "notes_on_the_results": {"notes": ["In the vibration at 135 cm⁻¹, with the largest move of an atom taken as 0.1 Å, the first-order changes of length include −0.08 to +0.08 Å for K–O (2.74 to 2.87 Å long, and changing most at 2.79).", "With a least direct gap of only 3.02 eV in r²SCAN, the Raman strengths are rough, and in our test a gap of 1.2 eV gave ZnO the wrong strongest line. They grow fast as a gap narrows, so any error in the gap shows in them, and a laser of 2.33 eV that is near the real gap, or above it, gives other strengths, by resonance.", "Polar modes are given at their transverse frequencies, with only the Raman area that is scattered within about 15 cm⁻¹ of those. Their longitudinal and oblique waves scatter at other frequencies, up to 1361 cm⁻¹, and are left out of the lines, the total and the shares."]}, "run_times": {"this_property": ["r²SCAN DFPT Γ-point phonons, permittivity and Born charges with their ground state (4 atoms, 120 k-points, further k-points of its own for the field's response): 15 s on 4 vCPUs (AMD EPYC).", "r²SCAN DFPT Raman tensors and χ⁽²⁾ with their ground state (4 atoms, 4×4×4 k-mesh, 5×5×5 k-mesh for the density and further k-points of its own for the field's response): 16 s on 16 vCPUs (Intel Xeon).", "Together these used 5.3 vCPU-minutes."]}}